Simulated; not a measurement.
{"formula": "MgBeS2", "space_group": "I-42d", "property": "point defect", "of": {"defect": "interstitial Mg"}, "method": {"name": "r²SCAN supercell at one k-point, searched from several starting structures in PBEsol, corrected for its size, and set against HSE06's band edges", "program": "VASP 6.6.1, with our DFT code for the band edges and the permittivity, and pydefect 0.10.1 for the correction", "known_error": "This sort of defect wasn't checked systematically, but donors' levels deeper than 0.1 eV were 0.4 eV from measured ones on average, and anion vacancies' 0.6 eV; formation energies were 0.5 eV off for Schottky and Frenkel pairs, nearly all in halides, and a like calculation of neutral oxygen vacancies was 0.8 eV off."}, "notes": ["Charges from +2 to 0 were calculated, in a supercell of 48 atoms whose images lie 9.9 Å apart. There, at one mean-value k-point, away from Γ, VASP relaxed 21 defect structures with PBEsol, and then, with r²SCAN, the best at each charge that the defect held. A relaxation stops, often at its first step in the second functional, once it is predicted to gain under 4 meV more in the first or 8 meV in the second, and that gain is counted. One that runs out of steps may have up to 50 meV left. The size correction (after Kumagai and Oba) uses a static permittivity of 7.1 to 7.4 by axis.", "Only its likeliest places were calculated, so a lower one may have been missed. Only the nearest neighbours are listed, so longer bonds may be left out. HSE06 often makes so wide a gap too narrow, by a few tenths of an eV or, in the widest, by over 2 eV, so levels may lie further from one edge or both than is given, and one just inside the true gap may be missed. The edges' error also passes into the formation energies of charged states, and of those with a shallow or localised carrier.", "The remaining notes are on the crystal's structure and ground state.", "The gap in r²SCAN is typically 20 to 30% too narrow, by our tests."], "caution": "Some of these results are doubtful; see the notes after them.", "values": {"host_band_gap_eV": 4.18, "stable_charges": [2, 1, 0], "further_charges_may_be_stable": true, "transition_levels": [{"charges": "+2/+1", "above_valence_band_eV": 3.21, "below_conduction_band_eV": 0.98}, {"charges": "+1/0", "above_valence_band_eV": 3.48, "below_conduction_band_eV": 0.7}], "formation_energy_with_fermi_level_at_valence_band_top_eV": {"+2": -2.38, "+1": 0.82, "0": 4.3}, "formation_energy_with_fermi_level_in_mid_gap_eV": 1.8, "growth_for_these_energies": {"favours_the_defect": "most", "chemical_potentials_from_elements_at_0_K_eV": {"Mg": -0.91}, "in_equilibrium_with": ["the phases into which the crystal would decompose, in its place", "elemental Be", "solid BeS from the Materials Project", "solid MgS from the Materials Project"]}, "opposite_growth": {"chemical_potentials_from_elements_at_0_K_eV": {"Mg": -3.35}, "in_equilibrium_with": ["the phases into which the crystal would decompose, in its place", "elemental S", "solid MgS from the Materials Project"], "adds_to_formation_energy_eV": 2.44}, "unpaired_electrons": {"+2": 0, "+1": 1, "0": 0}}, "structure": {"cell": {"a": 5.361, "c": 10.105}, "sites": [["Mg", "4a", 0, 0, 0], ["Be", "4b", 0, 0, 0.5], ["S", "8d", 0.2986, 0.25, 0.125]], "relaxed_in": "r²SCAN", "starting_structure": "a calculated one from the Alexandria database"}, "ground_state": {"method": "r²SCAN", "program": "our DFT code", "energy_above_hull_meV_per_atom": 63, "magnetic_order": "none"}, "notes_on_the_results": {"notes": ["Aligned by the mean electrostatic potential, HSE06's valence-band top lies 0.44 eV below r²SCAN's, and its conduction-band bottom 0.08 eV above r²SCAN's, whose gap is 3.66 eV with the supercell's settings. Unless it is said below, a deep level stays put while those edges move, so its depth changes by that edge's shift.", "At a charge of +2, it has 4 S at 2.31 to 2.43 Å, and one Be atom has moved 2.7 Å away from it. At a charge of +1, with one unpaired electron and 52% of the atoms' spin on one Be, it has 4 S at 2.35 to 2.45 Å, and one Be atom has moved 3.0 Å away from it. At a charge of 0, it has 4 S at 2.38 to 2.51 Å and 1 Be at 2.58 Å, and one Be atom has moved 2.9 Å away from it.", "These energies put the crystal 63 meV per atom above its competing phases of other formulas, so it is taken as level with them, which narrows the chemical potentials' range or fixes them. From its element at 0 K, whatever else that would form, it costs 0.91 eV less.", "At a charge of +1 the defect can capture a hole from the valence-band top, which frees 3.20 eV. Its luminescence isn't settled, since the defect has no clear centre, which the size correction needs for a change of charge with the atoms held, so these numbers are only for information. The atoms then move, and give 1.20 eV to phonons, so the emission peaks at 2.01 eV. Of that relaxation, 0.12 eV is the correction for the cell's size, mostly for the ions' polarisation beyond it. The motion and its forces are only those within the cell. By the forces that set off that motion, the phonons' mean energy is 40 meV, and so the Huang–Rhys factor is 30. That makes the band 0.52 eV wide at half its height in the cold, and 0.64 eV at 300 K. The two states' parabolas cross 0.84 eV up, which is the classical barrier to capture without light. Any error in HSE06's gap passes into these energies.", "No run was made at a negative charge, since the search stops where PBEsol shows no level of the defect's own for more electrons, so such a state isn't ruled out. At charges of +2 and 0, five of the structures began with this Mg exchanged with a nearby Be. Low-lying results were relaxed at neighbouring charges too. The promising ones were relaxed with r²SCAN too, and were to count only where they lay over 0.05 eV below the best other structure. In VASP's runs with r²SCAN, those led to a lower structure than the rest of the search did, by 0.31 eV at +2, 0.96 eV at +1 and 1.54 eV at 0. At +2, +1 and 0 this Mg has taken the place of one Be, and lies 0.12 to 0.37 Å from that site. So the defect is there really Mg on Be's site, with an interstitial Be 2.58 to 2.91 Å away. At +2 that Be has 4 S at 2.13 to 2.17 Å. No barrier between the forms was calculated, so a higher one may persist, with other levels. Once this Mg has the site of one Be, and that atom lies about 4.1 Å away or more, the two are taken as separate defects, and aren't counted here. In PBEsol such a pair lies below the structure that is counted, by about 0.2 eV at +2, with the Be 4.6 Å away. So there, and perhaps at other charges, the defect is only metastable. Once it has parted, its energies, levels and stable charges would be those two defects', and not these.", "Where this defect's charge is +2 or +1, an atom has left its site, or a carrier lies some way off, so the defect has no clear centre. The size correction's point charge is then put at whichever of several places, among the defect's parts, makes the correction largest. One point charge describes so extended a defect only roughly, so those energies and their levels are less sure.", "With the Fermi level less than 1.19 eV above the valence-band top its energy is below zero, so it would form until it had pushed the Fermi level back. No growth is in equilibrium with so unstable a crystal. Its own atoms' chemical potentials are on average 0.06 eV higher than those that are used, and one element's may be many times that, which would shift the formation energies, but not the levels."]}, "run_times": {"this_property": ["Our DFT code, r²SCAN single point (8 atoms, 75 k-points): 3 s on 4 vCPUs (Intel Xeon 6975P-C).", "Our DFT code, HSE06 single point (8 atoms, 32 k-points): 5 s on 16 vCPUs (AMD EPYC).", "Our DFT code, r²SCAN single point with band energies (8 atoms, 147 k-points, bands at 4 k-points): 3 s on 4 vCPUs (Intel Xeon 6975P-C).", "Our DFT code, r²SCAN DFPT Γ-point phonons, permittivity and Born charges with their ground state (8 atoms, 75 k-points, further k-points of its own for the field's response): 24 s on 4 vCPUs (AMD EPYC).", "pydefect, finite-size charge corrections, 20 runs: 2 to 4 s each on 4 vCPUs, summing to 47 s.", "Its runs, timed or not, include those on the perfect crystal, and any on an element, but not those behind its hull of competing phases."]}}